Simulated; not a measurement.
{"formula": "TiNbRu2", "space_group": "Fm-3m", "property": "orbital make-up of the electronic states", "method": {"name": "r²SCAN, with Löwdin's projections of the states", "program": "our DFT code", "known_error": "In our tests on 61 crystals, our DFT code and VASP agreed within 0.05 eV on a centre and 1 point on a share nine times in ten, but another choice of orbitals often changes a share by 10 to 60% of itself, and typically moves a centre by 0.1 eV, or by 0.3 for an early metal's d and 0.7 for a metal's p."}, "notes": ["Our DFT code projects the states on free atoms' orbitals, made orthogonal by Löwdin's method, and our own script averages over energy, so counts and shares are approximate.", "A shell's centre is the mean energy of the middle 80% of its filled states, over all its element's atoms, and its marks are the means around their 10% and 90% points. Its count includes its share of the bonds, so a formally empty shell has one too.", "Energies are from the Fermi level, and states are counted down to −12 eV, or −17 for Ti 3d and Nb 4d. A shell may have gaps between its marks, so its centre is a mean and needn't be a level. Weight in a distant band can pull a mark far out, and the centre too.", "Densities of states are of both spins, and are converged to about 5%, except beside narrow peaks and in dips. Those at the Fermi level are averaged over about 0.1 eV, so beside a steep edge they take in its tail.", "The rest of the states lies in shells that aren't named, such as most elements' outer s, or in no orbital, as between the atoms. Most metals' empty p shells aren't projected on, so their neighbours' counts and shares take in part of that weight."], "structure": {"cell": {"a": 6.229}, "sites": [["Ti", "4a", 0, 0, 0], ["Nb", "4b", 0.5, 0.5, 0.5], ["Ru", "8c", 0.25, 0.25, 0.25]], "relaxed_in": "r²SCAN", "starting_structure": "a calculated one from the Materials Project"}, "values": {"filled_shells": {"Ti 3d": {"electrons_per_atom": 2.7, "centre_eV": -3.09, "lower_mark_eV": -5.1, "upper_mark_eV": -0.8}, "Nb 4d": {"electrons_per_atom": 4.1, "centre_eV": -3.72, "lower_mark_eV": -5.4, "upper_mark_eV": -1.2}, "Ru 4d": {"electrons_per_atom": 7.3, "centre_eV": -3.61, "lower_mark_eV": -5.2, "upper_mark_eV": -2.0}}, "states_at_the_fermi_level_per_eV_per_atom": 0.84, "mean_states_per_eV_per_atom_in_ranges_from_the_fermi_level": {"−1.5 to 0 eV": 0.31, "−0.3 to 0 eV": 0.44, "0 to 0.3 eV": 1.61, "0 to 1.5 eV": 1.82}, "shares_at_the_fermi_level_percent": {"Ru 4d": 42, "Ti 3d": 28, "Nb 4d": 25, "the rest": 4}, "states_at_the_fermi_level_per_eV_per_atom_of_its_element": {"Ti 3d": 0.95, "Nb 4d": 0.84, "Ru 4d": 0.71}}, "ground_state": {"method": "r²SCAN", "program": "our DFT code", "energy_above_hull_meV_per_atom": 43, "magnetic_order": "none"}, "notes_on_the_results": {"notes": ["Within 1.5 eV of the Fermi level the density of states, per eV and atom and averaged over about 0.1 eV, is highest (2.35) at +0.40 eV. Within 1.5 eV of the Fermi level it is lowest (0.12) at −0.80 eV."]}, "run_times": {"this_property": ["Our DFT code, r²SCAN single point with density of states (4 atoms, 10×10×10 k-mesh, 18×18×18 k-mesh for the density of states): 14 s on 4 vCPUs (Intel Xeon)."]}}